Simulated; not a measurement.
{"formula": "Ag2ZnPdF6", "space_group": "P2_1/c", "property": "orbital make-up of the electronic states", "method": {"name": "r²SCAN, with Löwdin's projections of the states", "program": "our DFT code", "known_error": "In our tests on 61 crystals, our DFT code and VASP agreed within 0.05 eV on a centre and 1 point on a share nine times in ten, but another choice of orbitals often changes a share by 10 to 60% of itself, and typically moves a centre by 0.1 eV, or by 0.3 for an early metal's d and 0.7 for a metal's p."}, "notes": ["Our DFT code projects the states on free atoms' orbitals, made orthogonal by Löwdin's method, and our own script averages over energy, so counts and shares are approximate.", "A shell's centre is the mean energy of the middle 80% of its filled states, over all its element's atoms, and its marks are the means around their 10% and 90% points. Its count includes its share of the bonds, so a formally empty shell has one too.", "What a shell has below the lowest energy that is counted, as in the 2s bands of N, O and F, is left out, so its count can be short.", "In our tests against measurement (in arXiv:1505.05245 and arXiv:2007.11150), r²SCAN put the d states of Zn and Cd 1.6 to 3.2 eV too high.", "Energies are from the valence-band top, and states are counted down to −12 eV, or −17 for Zn 3d. A shell may have gaps between its marks, so its centre is a mean and needn't be a level. Weight in a distant band can pull a mark far out, and the centre too.", "The shares of the highest filled and the lowest empty state are means over any states that are degenerate with them. Those within 0.3 eV can differ, since a flatter band nearby can outweigh that state.", "The rest of the states lies in shells that aren't named, such as most elements' outer s, or in no orbital, as between the atoms. Most metals' empty p shells aren't projected on, so their neighbours' counts and shares take in part of that weight.", "The remaining notes are on the crystal's structure and ground state.", "r²SCAN puts Cu's and Ag's filled d levels too high, so such a compound's gap is typically 1 to 2 eV too narrow, and can close."], "structure": {"cell": {"a": 4.825, "b": 5.543, "c": 10.47, "beta": 106.77}, "sites": [["Ag", "4e", 0.231, 0.0365, 0.7203], ["Zn", "2a", 0, 0, 0], ["Pd", "2d", 0.5, 0, 0.5], ["F", "4e", 0.1675, 0.2128, 0.419], ["F", "4e", 0.2408, 0.7322, 0.4194], ["F", "4e", 0.2797, 0.0247, 0.1732]], "relaxed_in": "r²SCAN", "starting_structure": "a calculated one from the Alexandria database"}, "values": {"filled_shells": {"Ag 4d": {"electrons_per_atom": 9.9, "centre_eV": -1.09, "lower_mark_eV": -2.7, "upper_mark_eV": -0.4}, "Zn 3d": {"electrons_per_atom": 9.9, "centre_eV": -4.43, "lower_mark_eV": -6.0, "upper_mark_eV": -2.5}, "Pd 4d": {"electrons_per_atom": 8.4, "centre_eV": -1.91, "lower_mark_eV": -6.1, "upper_mark_eV": -0.4}, "F 2p": {"electrons_per_atom": 5.7, "centre_eV": -4.35, "lower_mark_eV": -6.3, "upper_mark_eV": -1.7}}, "shares_within_0.3_eV_of_the_valence_band_top_percent": {"Ag 4d": 48, "Pd 4d": 33, "F 2p": 14, "Zn 3d": 1, "the rest": 4}, "shares_within_0.3_eV_of_the_conduction_band_bottom_percent": {"Pd 4d": 60, "F 2p": 32, "Ag 4d": 2, "Zn 3d": 1, "the rest": 6}, "shares_of_the_highest_filled_state_percent": {"Ag 4d": 48, "Pd 4d": 33, "F 2p": 14, "Zn 3d": 1, "the rest": 4}, "shares_of_the_lowest_empty_state_percent": {"Pd 4d": 62, "F 2p": 29, "Ag 4d": 1, "the rest": 7}}, "ground_state": {"method": "r²SCAN", "program": "our DFT code", "energy_above_hull_meV_per_atom": 16, "magnetic_order": "none"}, "run_times": {"this_property": ["Our DFT code, r²SCAN single point with density of states (20 atoms, 90 k-points, 720-point k-mesh for the density of states): 48 s on 16 vCPUs (AMD EPYC)."]}}